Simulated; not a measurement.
{"formula": "SrMg2ZnIn", "space_group": "I4mm", "property": "Bader charges", "method": {"name": "r²SCAN, with Bader's analysis of the density", "program": "our DFT code", "known_error": "In our tests on over 100 crystals, our DFT code's and VASP's mean charges of an element differed by 0.01 e in the median, and by about 0.3 e at most, in perchlorates, where our DFT code's match a calculation with all the electrons."}, "notes": ["A Bader charge is not an oxidation state: in a salt it's usually smaller, and in an alloy it also counts how the atoms share the space.", "Our own script averages the atoms' charges, and gives any maximum of the density on a bond between two like atoms of a non-metal or metalloid to those atoms.", "Electrons between the atoms, as in an electride, count as an atom's unless the density has a maximum there."], "values": {"mean_charges_e": {"Sr": 1.35, "Mg": 1.25, "Zn": -1.9, "In": -1.96}, "mean_basin_volumes_Å3": {"Sr": 21.8, "Mg": 10.6, "Zn": 39.9, "In": 47.5}}, "structure": {"cell": {"a": 4.577, "c": 12.431}, "sites": [["Sr", "2a", 0, 0, 0], ["Mg", "4b", 0, 0.5, 0.2395], ["Zn", "2a", 0, 0, 0.6077], ["In", "2a", 0, 0, 0.3912]], "relaxed_in": "r²SCAN", "starting_structure": "a calculated one from the Open Quantum Materials Database"}, "ground_state": {"method": "r²SCAN", "program": "our DFT code", "energy_above_hull_meV_per_atom": 34, "magnetic_order": "none"}, "run_times": {"this_property": ["Our DFT code, r²SCAN single point with Bader charges (5 atoms, 800 k-points): 15 s on 4 vCPUs (AMD EPYC)."]}}